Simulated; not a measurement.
{"material": "amorphous HfO₂", "defect": "Ti in place of Hf", "method": "These results are calculated by density functional theory, in the hybrid HSE06 unless a key names another functional. The film is modelled by 6 periodic cells, with no surface, which were chosen from 12 for a low energy and a wide gap. First the learned potential PET-MAD-S 1.6 quenched them from the melt at about 70 K/ps, with springs to keep hot anions from pairing. r²SCAN then aged each by keeping whichever of over 100 local disturbances lowered it, and r²SCAN+rVV10 relaxed it to zero stress. Plain r²SCAN then relaxed its atoms once more. Each site is a random Hf atom of a cell. The film only relaxes about the defect, and isn't melted or annealed with it, so an impurity that was there during growth may be bonded otherwise. Our plane-wave PAW DFT code relaxed each charge at fixed volume and spin, first in r²SCAN (500 eV) from distorted starts and from the neighbouring charges' structures, and then in HSE06 (450 eV) from the best of those, at Γ. Spin–orbit coupling and zero-point motion are left out. Charged cells have Kumagai and Oba's correction, and vertical levels that of Gake et al., both in our own code, with the film's dielectric constants from perturbation theory in r²SCAN, at Γ in one to three of its cells. A carrier that is trapped away from the defect gets a point charge of its own, even in a neutral cell. Where such a neutral has one pair and no spin, the defect's point charge is shifted by the dipole of the ions' moves. With a distant carrier the correction is rough, and can be off by more than the error stated below.", "known_error": "In our tests, mostly on vacancies, H and main-group guests in oxides and nitrides, a site's thermodynamic level in HSE06 moved by 0.05 eV in VASP at the same structures (root mean square), by 0.2 in a cell four times as large, and by 0.2 with 60% more starts, which moved a mean of six sites by 0.1. Most hardly moved, and a few by 1 eV or more. Those starts moved HSE06's vertical levels by 0.4 eV, and formation energies in both HSE06 and r²SCAN by 0.2, apart from two sites in Si₃N₄. Where we compared them, HSE06's gaps of such cells lay from about 1.5 eV under measured ones (SiO₂ and AlN) to about 1 over (Nb₂O₅), so whether a level near an edge is in a real film's gap isn't settled.", "check_against_measurements": "In HSE06, eleven vertical levels in amorphous oxides were 0.9 eV from measured absorption, photoemission and detrapping energies (root mean square), which misses our bar of 0.6, though an absorption also has the attraction that these leave out. The error in a change was 1.2 eV, against 2.1 for predicting none. HSE06's thermodynamic levels in two silicate glasses failed against redox potentials in melts: under 80% of pairs were in order, and changes were worse than predicting none. A melt compensates each charge and these cells don't, and the errors follow the defect's charge, by about 1 eV for each unit.", "definitions": "A level is the Fermi level at which two relaxed charges are equal in energy, whatever barrier lies between them. A vertical level keeps the atoms of its first charge, and has no attraction between electron and hole. Each method's edges are its own highest filled and lowest empty levels of the same cell with nothing added. They can be tail states, and they and the film's own traps can lie on the miscoordinated atoms that a fast quench leaves. U is the level at which a charge gains an electron less that at which it loses one. It is given only at sites where every carrier is on or beside the defect, and the spin on the Ti changes in both steps with no bond between anions made or broken, so its mean needn't be the difference of the mean levels. A carrier counts as spread if under about half of it lies in a sphere of 15 atoms' volume. So small a cell can't hold a shallow, hydrogen-like state. A state with no unpaired electron is spin-restricted. Each method has its own state of each charge, which is the lowest that it found before any correction, except that one with a spread carrier has to be 0.7 eV lower to count, and one with a carrier trapped elsewhere 0.5 eV. Charges that weren't tried can be lower, as the film itself can trap further carriers. A bond is any contact within 0.45 Å of the covalent radii's sum that no third atom bridges at over 80°. But two cations, or two anions, that have two N or O neighbours in common count as bonded only if they share a filled orbital near the gap. Formation energies have the Fermi level at the method's own valence edge, and exchange atoms with ω-Ti and hcp Hf. They leave out what the glass itself gained, where undoing the defect shows a gain. If the Ti held all the change, its formal valence would be the charge plus 4. An atom's spin or share is that in its Voronoi cell. Where a state lists contacts between the film's cations, two that have an N or O neighbour in common appear only if they share a filled orbital near the gap. A real bond can be missing from that list.", "charges_tried": ["+1", "0", "−1", "−2"], "site": "5 of 6", "place_angstrom": [0.59, 8.79, 1.26], "bonds_of_the_Hf_that_was_there_in_r2scan": "O at 2.01, O at 2.04, O at 2.06, O at 2.06, O at 2.11, O at 2.17 Å", "the_host_cells_atoms_by_number_of_bonds_in_r2scan": {"Hf": {"5": 1, "6": 17, "7": 16, "8": 1, "9": 1}, "O": {"2": 2, "3": 48, "4": 22}}, "structure_before_relaxing_made_from_the_r2scan_host": {"lattice_angstrom": [[11.121, 0.202, -0.323], [0.203, 11.042, -0.149], [-0.323, -0.149, 10.817]], "positions_angstrom": {"Hf1": [4.98, 5.27, 3.17], "Hf2": [10.66, 5.91, 9.07], "Hf3": [10.78, 9.32, 4.62], "Hf4": [8.72, 0.39, 9.89], "Hf5": [2.32, 7.56, 9.04], "Hf6": [1.1, 0.61, 3.82], "Hf7": [5.89, 2.84, 9.09], "Hf8": [9.4, 3.11, 7.99], "Hf9": [2.0, 3.44, 8.98], "Hf10": [10.93, 4.09, 4.29], "Hf11": [3.6, 10.79, 1.56], "Hf12": [7.27, 9.58, 3.83], "Hf13": [7.41, 6.51, 8.43], "Hf14": [3.95, 2.83, 0.96], "Hf15": [3.06, 3.45, 5.33], "Hf16": [5.07, 8.08, 0.46], "Hf17": [4.77, 7.04, 6.09], "Hf18": [9.9, 5.91, 1.85], "Hf19": [1.32, 6.04, 6.31], "Hf20": [1.15, 1.34, 0.29], "Hf21": [9.69, 2.65, 1.61], "Hf22": [2.74, 8.35, 3.7], "Hf23": [10.43, 8.99, 8.41], "Hf24": [6.66, 0.23, 1.15], "Hf25": [2.11, 5.66, 0.87], "Hf26": [8.87, 1.4, 5.24], "Hf27": [3.83, 10.67, 5.91], "Hf28": [0.79, 0.04, 7.75], "Hf29": [7.2, 9.42, 6.94], "Hf30": [5.41, 1.33, 4.02], "Hf31": [8.52, 8.48, 0.38], "Hf32": [6.93, 5.32, 0.62], "Hf33": [4.43, 10.72, 9.2], "Hf34": [6.43, 3.91, 5.71], "Hf35": [8.18, 6.65, 5.09], "O36": [8.67, 4.35, 1.07], "O37": [10.14, 7.97, 1.64], "O38": [5.57, 1.1, 10.1], "O39": [9.6, 5.77, 3.84], "O40": [1.12, 7.64, 5.08], "O41": [0.56, 7.69, 10.29], "O42": [5.56, 6.47, 1.66], "O43": [5.19, 10.17, 0.38], "O44": [9.01, 8.42, 4.2], "O45": [1.25, 2.38, 4.8], "O46": [3.94, 3.25, 9.78], "O47": [5.96, 7.8, 7.59], "O48": [0.91, 9.47, 3.23], "O49": [6.46, 4.76, 9.46], "O50": [1.7, 5.43, 9.55], "O51": [2.92, 0.15, 7.9], "O52": [0.31, 6.98, 7.92], "O53": [10.58, -0.02, 9.11], "O54": [3.12, 10.57, 3.61], "O55": [3.07, 6.75, 7.3], "O56": [9.07, 7.45, 9.44], "O57": [3.5, 6.95, 0.02], "O58": [9.49, 2.67, 3.74], "O59": [3.82, 1.52, 5.39], "O60": [0.0, 3.83, 8.78], "O61": [4.81, 3.33, 3.99], "O62": [5.56, 10.47, 4.6], "O63": [1.73, 7.18, 2.15], "O64": [0.06, 5.55, 0.54], "O65": [4.97, 1.23, 2.02], "O66": [7.13, 9.21, 1.81], "O67": [4.55, 5.03, 5.66], "O68": [10.21, 1.58, 6.78], "O69": [8.44, 3.38, 6.28], "O70": [6.57, 8.01, 5.03], "O71": [6.51, 7.24, 10.26], "O72": [10.36, 2.31, -0.39], "O73": [5.53, 10.49, 7.42], "O74": [10.8, 5.14, 6.0], "O75": [7.87, 2.03, 8.84], "O76": [2.0, 3.34, 0.27], "O77": [7.16, 0.42, 3.14], "O78": [8.53, 7.67, 6.91], "O79": [7.39, 10.06, 10.35], "O80": [1.75, 4.89, 4.66], "O81": [3.7, 8.69, 5.56], "O82": [8.36, -1.0, 8.35], "O83": [6.99, 5.67, 6.59], "O84": [2.42, 1.56, 2.18], "O85": [3.38, 4.58, 2.01], "O86": [4.05, 6.82, 4.01], "O87": [1.18, 1.61, 9.02], "O88": [6.84, 5.29, 4.09], "O89": [5.77, 3.83, 1.31], "O90": [3.92, 8.78, 2.04], "O91": [2.39, 3.99, 7.09], "O92": [8.87, 5.04, 8.53], "O93": [8.27, 1.39, 0.86], "O94": [10.12, 9.84, -0.04], "O95": [8.08, 10.58, 5.48], "O96": [11.11, 1.24, 1.8], "O97": [1.44, 9.28, 8.47], "O98": [1.82, 10.35, 0.72], "O99": [5.49, 3.0, 7.24], "O100": [10.67, 9.74, 6.53], "O101": [1.69, 10.79, 5.66], "O102": [6.91, 2.06, 5.01], "O103": [10.45, 11.26, 4.11], "O104": [3.31, 0.96, -0.1], "O105": [8.13, 6.72, 1.45], "O106": [3.96, 8.71, 9.39], "O107": [11.02, 4.19, 2.27], "Ti108": [0.59, 8.79, 1.26]}}, "gap_in_hse06_ev": 5.72, "gap_in_r2scan_ev": 4.56, "levels": [{"charges": "+1/0", "above_valence_edge_in_hse06_ev": 0.55, "below_conduction_edge_in_hse06_ev": 5.16, "above_valence_edge_in_r2scan_ev": -0.15, "notes_on_hse06": ["Here the spin changes on the atoms beside the Ti, and hardly on the Ti itself."]}, {"charges": "0/−1", "above_valence_edge_in_hse06_ev": 3.95, "below_conduction_edge_in_hse06_ev": 1.77, "above_valence_edge_in_r2scan_ev": 3.45}, {"charges": "−1/−2", "above_valence_edge_in_hse06_ev": 5.27, "below_conduction_edge_in_hse06_ev": 0.45, "above_valence_edge_in_r2scan_ev": 4.34}], "vertical_levels": [{"from_charge": "+1", "to_charge": "0", "above_valence_edge_in_hse06_ev": 2.05, "below_conduction_edge_in_hse06_ev": 3.66}, {"from_charge": "0", "to_charge": "−1", "above_valence_edge_in_hse06_ev": 5.08, "below_conduction_edge_in_hse06_ev": 0.64}, {"from_charge": "−1", "to_charge": "0", "above_valence_edge_in_hse06_ev": 2.84, "below_conduction_edge_in_hse06_ev": 2.87}, {"from_charge": "−2", "to_charge": "−1", "above_valence_edge_in_hse06_ev": 4.3, "below_conduction_edge_in_hse06_ev": 1.41}], "u_by_charge_in_hse06_ev": {"−1": 1.32}, "states_in_hse06": [{"charge": "+1", "unpaired_electrons": 1, "carriers": "on or beside the defect", "lowest_of_the_charges_tried_at_fermi_levels": "below 0.55 eV", "formation_energy_in_r2scan_ev": 1.34, "correction_included_in_hse06_ev": -0.09, "bonds_of_the_added_Ti": "O at 1.80, O at 1.89, O at 1.90, O at 1.93, O at 2.10, O at 2.41 Å", "atoms_with_most_spin": [{"atom": "O63", "spin": 0.86, "from_the_added_atom_angstrom": 2.4, "bonds": "Hf at 2.18, Hf at 2.27, Ti at 2.41 Å"}], "other_minima": [{"uncorrected_energy_over_this_in_hse06_ev": -0.24, "unpaired_electrons": 1, "carriers": "some trapped elsewhere in the film"}, {"uncorrected_energy_over_this_in_hse06_ev": 0.2, "unpaired_electrons": 1}, {"uncorrected_energy_over_this_in_hse06_ev": 0.35, "unpaired_electrons": 1}], "unpaired_electrons_tried_in_either_method": [1], "starts": {"HSE06": 4, "r²SCAN": 10}, "largest_force_ev_per_angstrom": 0.042, "relaxed_positions_of_atoms_that_moved_over_0.15_angstrom": {"Hf7": [5.9, 2.88, 9.24], "Hf14": [4.02, 2.74, 0.82], "Hf23": [10.38, 8.94, 8.25], "Hf25": [2.18, 5.46, 0.79], "O37": [10.37, 7.89, 1.57], "O41": [0.49, 7.82, 10.34], "O46": [3.86, 3.12, 9.63], "O63": [1.88, 7.18, 2.1], "O85": [3.58, 4.5, 1.92], "O89": [5.92, 3.61, 0.71], "O94": [10.12, 9.97, 0.27], "O99": [5.58, 3.08, 7.34], "Ti108": [0.49, 8.91, 1.15]}}, {"charge": "0", "unpaired_electrons": 0, "lowest_of_the_charges_tried_at_fermi_levels": "above 0.55 eV and below 3.95 eV", "formation_energy_in_r2scan_ev": 1.19, "bonds_of_the_added_Ti": "O at 1.88, O at 1.91, O at 1.92, O at 1.95, O at 2.08, O at 2.13 Å", "unpaired_electrons_tried_in_either_method": [0], "starts": {"HSE06": 3, "r²SCAN": 9}, "largest_force_ev_per_angstrom": 0.018, "relaxed_positions_of_atoms_that_moved_over_0.15_angstrom": {"Hf7": [5.89, 2.87, 9.24], "O46": [3.87, 3.11, 9.67], "O85": [3.51, 4.57, 1.9], "O89": [5.89, 3.63, 0.78], "O98": [1.77, 10.23, 0.79]}}, {"charge": "−1", "unpaired_electrons": 1, "carriers": "on or beside the defect", "lowest_of_the_charges_tried_at_fermi_levels": "above 3.95 eV and below 5.27 eV", "formation_energy_in_r2scan_ev": 4.65, "correction_included_in_hse06_ev": 0.25, "bonds_of_the_added_Ti": "O at 1.91, O at 2.00, O at 2.02, O at 2.12, O at 2.15, O at 2.18 Å", "atoms_with_most_spin": [{"atom": "Ti108", "spin": 0.88}], "unpaired_electrons_tried_in_either_method": [1], "starts": {"HSE06": 1, "r²SCAN": 8}, "largest_force_ev_per_angstrom": 0.028, "relaxed_positions_of_atoms_that_moved_over_0.15_angstrom": {"Hf7": [5.9, 2.87, 9.25], "O46": [3.87, 3.13, 9.66], "O85": [3.52, 4.55, 1.9], "O89": [5.89, 3.63, 0.76]}}, {"charge": "−2", "unpaired_electrons": 2, "carriers": "on or beside the defect", "lowest_of_the_charges_tried_at_fermi_levels": "above 5.27 eV", "formation_energy_in_r2scan_ev": 8.99, "correction_included_in_hse06_ev": 0.66, "bonds_of_the_added_Ti": "O at 1.99, O at 2.04, O at 2.08, O at 2.17, O at 2.19, O at 2.23 Å", "atoms_with_most_spin": [{"atom": "Ti108", "spin": 1.35}, {"atom": "Hf22", "spin": 0.16, "from_the_added_atom_angstrom": 3.0, "bonds": "O at 2.08, O at 2.10, O at 2.10, O at 2.16, O at 2.24, O at 2.26, O at 2.33 Å"}], "other_minima": [{"uncorrected_energy_over_this_in_hse06_ev": 0.3, "unpaired_electrons": 0}], "unpaired_electrons_tried_in_either_method": [0, 2], "starts": {"HSE06": 2, "r²SCAN": 12}, "largest_force_ev_per_angstrom": 0.018, "relaxed_positions_of_atoms_that_moved_over_0.15_angstrom": {"Hf7": [5.91, 2.87, 9.25], "Hf23": [10.51, 9.05, 8.59], "O46": [3.88, 3.14, 9.65], "O63": [1.78, 7.05, 2.24], "O85": [3.55, 4.54, 1.91], "O89": [5.91, 3.61, 0.74], "O90": [4.1, 8.75, 2.12], "Ti108": [0.74, 8.74, 1.31]}}]}